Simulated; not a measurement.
{"molecule": "GaOBr", "what": "The cross section and rate for the ionisation of bromooxogallium by electrons, with its polarisability, in the gas", "formula": "BrGaO", "about": "Each species is calculated as one molecule in vacuum, in its lowest form found. Molecules are chosen to fill series, and some have never been made.", "series": ["The ions of MOBr, in the gas", "The ions of Ga(O)X, in the gas"], "method": {"structure": "The lowest form found of the neutral, a singlet, from starts that the learned potential OrbMol-v2 proposed. It was relaxed in ωB97X-D3(BJ), in PySCF.", "cross_section": "The binary-encounter-Bethe (BEB) model of Kim and Rudd (Phys. Rev. A 50, 3954), a formula with no fitted constant, on the binding and kinetic energies of Hartree–Fock orbitals from PySCF 2.15.1. Those are in def2-TZVP. The level with the largest share (98%) of the orbital that ωB97X-D3(BJ)'s ion lacks is moved to ωB97M-V's vertical ionisation energy, as is any that lies above that, and the others keep Hartree–Fock's energies, which are often too deep. The rates depend strongly on those levels, so they're rougher than the peak. It's the total over all the ions that a collision gives, but leaves out excitation followed by autoionisation. Orbitals of like energies are listed together. Atoms beyond Ne have that basis uncontracted, and SBKJC core potentials, after Huo and Kim (Chem. Phys. Lett. 319, 576). Ionisation from those cores is left out.", "on_G₀W₀'s_levels": "The same sum, on ωB97X-D3(BJ)'s orbitals in that basis, with their binding energies from PySCF's G₀W₀ (density-fitted, by analytic continuation), and with no level moved. Each estimates a band of the photoelectron spectrum, without spin–orbit coupling, though beyond about 20 eV a real band often breaks up into satellites. Levels that DFT puts deeper than 40 eV only keep DFT's energies, and are marked so. A level's make-up is Löwdin's, in the free atoms' orbitals.", "dipole_and_polarisability": "ωB97M-V without its VV10 term, in PySCF, with all electrons in x2c-TZVPPall and diffuse functions. The polarisability is the electronic part alone, from the dipole in small static fields."}, "checks_against_measurements": ["On 13 measured peak cross sections of main-group molecules (etchants, CO2 and halides of Si, Ga, Ge and Sn), BEB on Hartree–Fock's levels is off by a mean of 1.54 Å² (20.6%), and it misses the limits that were set beforehand (20% in values, 50% in their differences, and 85% of those with the right sign). Its mean signed error is -9.8%, and its largest is 3.71 Å². Its differences between related molecules are 38% off, and 10 of the 11 that are clearly not zero have the right sign. On those 13, BEB on G₀W₀'s levels is off by 22.7%, and misses the limits too. On 7 more (alcohols, oxides of nitrogen and C2H2), which are too few to judge, the two are off by 12.5% and 20.6%, or 16.1% and 19.5% with a rough value for SiMe4.", "The rates, and the cross sections away from the peak, aren't checked.", "On 240 measured photoelectron bands up to 20 eV, of 50 small closed-shell molecules with no metal (matched in order), G₀W₀ is off by a mean of 0.24 eV (1.6%) and at most 1.0 eV, which passes the limit of 3% that was set beforehand. On 58 measured first bands of closed shells, many with heavy atoms, G₀W₀ is off by a mean of 0.15 eV (1.3%) and at most 0.5 eV, which passes the limit of 3% that was set beforehand. Radicals' aren't checked.", "On 16 measured polarisabilities (of hydrides, halides, three metallocenes and OsO4), ωB97M-V is off by a mean of 0.31 Å³ (3.6%), which passes the limit of 6% that was set beforehand, as do its trends. It had no case like this one, so this counts as unchecked."], "vertical_ionisation_energy_eV": {"ωB97M-V": 10.05, "PBE0-D3(BJ)": 10.0, "r²SCAN-D4": 10.11, "B2GP-PLYP-D3(BJ)": 10.28, "CCSD(T)": 10.33}, "Hartree–Fock_orbitals_[binding_eV,kinetic_eV,electrons]": [[11.5, 56.3, 4, "moved to the ionisation energy"], [12.6, 51.1, 2], [13.1, 19.5, 4], [15.9, 25.5, 2], [29.2, 38.1, 2], [31.0, 159.6, 2], [33.7, 352.5, 8], [35.0, 239.4, 2], [124.9, 166.7, 6], [180.9, 88.6, 2], [558.1, 794.7, 2]], "BEB_cross_section_Å²": {"12 eV": 0.356, "15 eV": 1.37, "20 eV": 3.31, "30 eV": 5.73, "50 eV": 7.69, "70 eV": 8.14, "100 eV": 7.97, "200 eV": 6.51, "500 eV": 4.03, "1000 eV": 2.53}, "its_peak": {"eV": 76, "Å²": 8.16}, "BEB_rate_coefficient_for_Maxwellian_electrons_m³_per_s": {"kT = 2 eV": {"value": 2.1e-16, "with_the_methods'_highest_and_lowest_ionisation_energies": [1.9e-16, 2.2e-16]}, "kT = 3 eV": {"value": 1.8e-15, "with_the_methods'_highest_and_lowest_ionisation_energies": [1.6e-15, 1.8e-15]}, "kT = 5 eV": {"value": 1.2e-14, "with_the_methods'_highest_and_lowest_ionisation_energies": [1.1e-14, 1.2e-14]}, "kT = 10 eV": {"value": 5.9e-14, "with_the_methods'_highest_and_lowest_ionisation_energies": [5.7e-14, 5.9e-14]}}, "on_G₀W₀'s_levels": {"G₀W₀_levels_[binding_eV,kinetic_eV,electrons,make-up]": [[10.4, 58.9, 4, "83% O 2p"], [11.9, 53.1, 2, "65% O 2p, 20% Br 4p"], [12.5, 19.7, 4, "88% Br 4p"], [15.2, 27.1, 2, "55% Br 4p, 27% Ga 4s"], [25.3, 227.0, 2, "52% Ga 3d, 24% O 2s"], [25.7, 37.7, 2, "65% Br 4s"], [28.1, 354.2, 8, "100% Ga 3d"], [29.2, 174.1, 2, "43% O 2s, 42% Ga 3d"], [106.9, 165.6, 6, "100% Ga 3p", "DFT's"], [157.7, 87.9, 2, "99% Ga 3s", "DFT's"], [522.1, 794.0, 2, "100% O 1s", "DFT's"]], "BEB_cross_section_Å²": {"12 eV": 0.27, "15 eV": 1.45, "20 eV": 3.48, "30 eV": 6.0, "50 eV": 8.1, "70 eV": 8.57, "100 eV": 8.4, "200 eV": 6.9, "500 eV": 4.31, "1000 eV": 2.72}, "its_peak": {"eV": 76, "Å²": 8.58}, "BEB_rate_coefficient_for_Maxwellian_electrons_m³_per_s": {"kT = 2 eV": 2.1e-16, "kT = 3 eV": 1.8e-15, "kT = 5 eV": 1.2e-14, "kT = 10 eV": 6.1e-14}, "agreement": "Its first level, at 10.38 eV, is 3% above ωB97M-V's vertical ionisation energy without its spin–orbit shift. Its peak is 5% above that on Hartree–Fock's levels, and its rate at kT = 3 eV is 2% above theirs."}, "in_ωB97M-V": {"dipole_moment_D": 4.08, "mean_polarisability_Å³": 7.79}, "atoms_in_ωB97X-D3(BJ)_Å": "Ga 0.000 0.000 0.000; O 1.547 -0.129 0.533; Br -2.085 0.172 -0.716", "run_times": ["ωB97X-D3(BJ) relaxations of a neutral species, with its vibrations, and its single points in four functionals and with spin–orbit coupling, and its ions at that structure, its Hartree–Fock orbitals and its dipole in small fields, in PySCF (3 atoms): 196 s on 4 vCPUs (AMD EPYC).", "ωB97X-D3(BJ) single points of a neutral and its cation, with the neutral's Hartree–Fock orbitals and G0W0 levels, in PySCF (3 atoms): 44 s on 4 vCPUs (AMD EPYC)."]}